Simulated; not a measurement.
{"formula": "MgCrO3", "space_group": "Pnma", "property": "relaxed structure and formation energy", "method": {"name": "r²SCAN+U (U = 1 eV on Cr)", "program": "dft", "known_error": "On oxides and halides with a U in our tests, it missed measured formation enthalpies by 0.03 eV per atom and volumes by 1% on average. Its competing phases and elements may have used any of our builds. Put on one zero, their energies agreed within 0.13 meV per atom in nine of ten, but about one magnetic run in fifty ended in another state."}, "notes": ["A learned potential took the relaxation's first steps, and DFT finished it. No distortion of lower symmetry was looked for, except any that an order of spins or orbitals brings, so the crystal may be unstable against one.", "The hull is built from a list of measured and predicted phases of these elements, in the same method. Most of those were relaxed by a learned potential and then loosely by DFT, which in a few left the potential's cell as it was.", "The energies of the metals with a U, and of O₂, F₂ and Cl₂, each have a shift that is fitted to measured formation enthalpies.", "A label such as O1 counts that element's sites, in the structure's order.", "The formation energy is relative to hcp Mg, Cr's fitted energy and O₂'s fitted energy.", "The relaxed crystal is itself among the listed phases, one from the Materials Project.", "r²SCAN+U can choose the wrong magnetic order, or give one to a crystal that really has none."], "caution": "Some of these results are doubtful; see the notes after them.", "structure": {"cell": {"a": 5.127, "b": 7.286, "c": 4.963}, "sites": [["Mg", "4c", 0.0583, 0.25, 0.4915], ["Cr", "4a", 0, 0, 0], ["O", "4c", 0.4444, 0.25, 0.6218], ["O", "8d", 0.1906, 0.5637, 0.6789]], "relaxed_in": "r²SCAN+U (U = 1 eV on Cr)", "before_relaxation": {"source": "a calculated one from the Materials Project", "space_group": "Pnma", "cell": {"a": 5.229, "b": 7.371, "c": 5.023}, "sites": [["Mg", "4c", 0.0602, 0.25, 0.4891], ["Cr", "4a", 0, 0, 0], ["O", "4c", 0.4447, 0.25, 0.6234], ["O", "8d", 0.1866, 0.5642, 0.683]]}}, "values": {"formation_energy_eV_per_atom": -2.393, "energy_above_hull_meV_per_atom": 118, "band_gap_eV": 0.35, "gap_is_direct": false, "least_direct_gap_eV": 0.39, "density_g_per_cm3": 4.45, "volume_Å3_per_atom": 9.27, "magnetic_order": "ferromagnetic", "kind_of_order_is_decided_in_this_method": true, "net_moment_μB_per_formula_unit": 2.0, "dimensions_of_bonding": 3, "is_polar": false, "nearest_neighbours_Å": {"Cr–O": 1.88, "Mg–O": 2.01}, "neighbours": {"Mg": "8 O (4 at 2.01 to 2.08 and 4 at 2.43 to 2.56 Å)", "Cr": "6 O (2 at 1.88, 2 at 1.93 and 2 at 1.94 Å) [CrO₆ octahedron]", "O1": "2 Cr at 1.94 Å and 2 Mg at 2.01 and 2.08 Å", "O2": "2 Cr at 1.88 and 1.93 Å and 3 Mg (1 at 2.05, 1 at 2.43 and 1 at 2.56 Å)"}, "shortest_distances_of_other_pairs_Å": {"Mg–Cr": 2.91, "Mg–Mg": 3.51, "Cr–Cr": 3.57}, "lowest_mixture_of_other_formulas": [{"formula": "MgCr2O4", "space_group": "Fd-3m", "share_of_atoms": 0.467, "formation_energy_eV_per_atom": -2.621, "structure_is_from": "the Materials Project"}, {"formula": "MgCrO4", "space_group": "Cmcm", "share_of_atoms": 0.4, "formation_energy_eV_per_atom": -2.205, "structure_is_from": "the Materials Project"}, {"formula": "MgO", "space_group": "Fm-3m", "share_of_atoms": 0.133, "formation_energy_eV_per_atom": -3.047, "structure_is_from": "the Materials Project"}], "energy_above_that_mixture_meV_per_atom": 118}, "notes_on_the_results": {"notes": ["Through its 8 O, Mg shares faces with 2 Cr, edges with 4 Mg and 4 Cr, and corners with 6 Mg and 2 Cr. Through its 6 O, Cr shares faces with 2 Mg, edges with 4 Mg, and corners with 2 Mg and 6 Cr (Cr–O–Cr 140°).", "Another structure of this formula, one built by analogy with a form of MgMnO₃, in space group P-1, lies 49 meV per atom below the crystal. That structure has a formation energy of −2.443 eV per atom and 9.8 Å³ per atom, and is listed with 10 atoms in its primitive cell. On its own mesh of k-points, that structure's gap is 0.7 eV in r²SCAN+U (a full calculation may find another magnetic order, and a gap that differs by about 1 eV).", "Occupations of the d shells' natural orbitals, out of 1 for each spin, with U = 1 eV on Cr: Cr, majority 0.96, 0.94, 0.48, 0.41, 0.39 and minority 0.32, 0.30, 0.19, 0.14, 0.13.", "The electrons with a U may settle in several states, and this is the lowest that a search found in this cell.", "The band gap is indirect, from a point near k = (0.14, 0.28, 0.43) to the zone-boundary point k = (0, 0.5, 0.5). At their nearest, the two edges' k-points lie 0.28 Å⁻¹ apart. Both edges of the gap belong to the majority spin. The least direct gap within one spin lies at a point near k = (0.02, 0.3, 0.48). Here k is in the reciprocal axes of the conventional cell.", "In our tests on oxides of tetravalent or pentavalent Cr, so narrow a gap in r²SCAN with a U was typically a quarter of HSE06's. So it may be several times too narrow, though the only one that we could set against measurement was too wide."]}, "run_times": {"relaxation_and_ground_state": ["The learned potential PET-OMat, first guess at the structure, which DFT may not use (20 atoms): 9 s on 4 vCPUs (Intel Xeon).", "r²SCAN+U single point, 18 runs (20 atoms): from 10 s (36 k-points, spin-polarised, light settings) to 37 s (96 k-points, spin-polarised, light settings) on 4 vCPUs (Intel Xeon), summing to 6.9 min.", "r²SCAN+U single point, 21 runs (spin-polarised): from 7 s (20 atoms, 96 k-points, light settings) to 35 s (40 atoms, 120 k-points) on 16 vCPUs, summing to 5.2 min.", "r²SCAN+U search for the lowest filling of the orbitals, 2 runs (20 atoms, 18 k-points, spin-polarised, light settings): 17 to 74 s each on 4 vCPUs (Intel Xeon).", "r²SCAN+U relaxation, 4 runs (spin-polarised): from 13 s (20 atoms, 96 k-points, 6 steps) to 69 s (40 atoms, 54 k-points, 7 steps) on 16 vCPUs, summing to 2.1 min.", "r²SCAN+U single point with band energies, 3 runs (20 atoms, 240 k-points, spin-polarised): from 11 s (bands at 36 k-points) to 17 s (bands at 144 k-points) on 16 vCPUs (AMD EPYC), summing to 40 s.", "Together these used 2.7 vCPU-hours."]}}